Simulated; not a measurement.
{"formula": "InAl3N4", "space_group": "Cm", "property": "point defect", "of": {"defect": "interstitial Al"}, "method": {"name": "r²SCAN supercell at one k-point, searched from several starting structures in PBEsol, corrected for its size, and set against HSE06's band edges", "program": "VASP 6.6.1, with our DFT code for the band edges and the permittivity, and pydefect 0.10.1 for the correction", "known_error": "This sort of defect wasn't checked systematically, but donors' levels deeper than 0.1 eV were 0.4 eV from measured ones on average, and anion vacancies' 0.6 eV; formation energies were 0.5 eV off for Schottky and Frenkel pairs, nearly all in halides, and a like calculation of neutral oxygen vacancies was 0.8 eV off."}, "notes": ["Charges from +3 to +1 were calculated, in a supercell of 72 atoms whose images lie 9.6 Å apart. There, at one mean-value k-point, away from Γ, VASP relaxed six defect structures with PBEsol, and then, with r²SCAN, the best at each charge that the defect held. A relaxation stops, often at its first step in the second functional, once it is predicted to gain under 4 meV more in the first or 8 meV in the second, and that gain is counted. One that runs out of steps may have up to 50 meV left. The size correction (after Kumagai and Oba) uses a static permittivity of 8.7 to 9.7 by axis.", "The remaining notes are on the crystal's structure and ground state.", "The gap in r²SCAN is typically 20 to 30% too narrow, by our tests."], "caution": "Some of these results are doubtful; see the notes after them.", "values": {"host_band_gap_eV": 3.5, "stable_charges": [3, 2], "further_charges_may_be_stable": true, "transition_levels": [{"charges": "+3/+2", "above_valence_band_eV": null, "below_conduction_band_eV": null}], "formation_energy_with_fermi_level_at_valence_band_top_eV": {"+3": 0.39, "+2": null}, "formation_energy_with_fermi_level_in_mid_gap_eV": 5.64, "growth_for_these_energies": {"chemical_potentials_from_elements_at_0_K_eV": {"Al": -3.06}, "in_equilibrium_with": ["the phases into which the crystal would decompose, in its place", "elemental In", "solid AlN from the Materials Project"]}}, "structure": {"cell": {"a": 11.774, "b": 3.202, "c": 5.575, "beta": 117.84}, "sites": [["In", "2a", 0, 0, 0], ["Al", "2a", 0.2443, 0, 0.5813], ["Al", "2a", 0.4968, 0, 0.5036], ["Al", "2a", 0.7546, 0, 0.0932], ["N", "2a", 0.2037, 0, 0.2049], ["N", "2a", 0.4232, 0, 0.734], ["N", "2a", 0.6861, 0, 0.6944], ["N", "2a", 0.9375, 0, 0.2983]], "relaxed_in": "r²SCAN", "starting_structure": "an ordered model of a disordered alloy, made by putting other elements into a structure from the Materials Project or the Crystallography Open Database and relaxing it with the learned potential PET-OMat"}, "ground_state": {"method": "r²SCAN", "program": "our DFT code", "energy_above_hull_meV_per_atom": 85, "magnetic_order": "none"}, "repeats": [{"of": "the study of a defect", "report": ["Where the record gives no value, any figure that this repeat has for it isn't a value either.", "With r²SCAN, our DFT code recomputed the charge states that are stable or nearly so, on VASP's structures, with its own PAW files and elemental energies. The conditions of growth, the permittivity and HSE06's shift of the band edges weren't recomputed. Our DFT code's orbitals weren't examined, so VASP's runs decide which states count, and which of them move with a band edge. VASP's values are in brackets. Counting from the valence-band top, it has (+3/+2) not settled (not settled); (+2/+1) not settled (not settled); (+1/0) shallow, about 0.043 eV from the conduction-band bottom by a hydrogen-like model (shallow, about 0.043 eV from the conduction-band bottom by a hydrogen-like model). The defect's formation energy in mid-gap is 5.61 eV (5.64 eV), and its cost there from its element is 2.54 eV (2.58 eV). A shallow level comes from our DFT code's own mass, but the search for a deeper state wasn't repeated.", "VASP finds no acceptor level, and the states that our DFT code repeated give none. A shallow level is a hydrogen-like estimate from our DFT code's own mass, and the search for a deeper state wasn't repeated.", "The repeat doesn't remove any doubt that the notes give."], "run_times": {"this_calculation": ["Our DFT code, r²SCAN single point, 3 runs (1 k-point): from 11 s (73 atoms, charged cell) to 13 s (72 atoms) on 4 vCPUs (AMD EPYC), summing to 35 s.", "pydefect, finite-size charge corrections, 2 runs: 2 s each on 4 vCPUs (Intel Xeon).", "Our DFT code, r²SCAN single point with band energies (8 atoms, 225 k-points, bands at 26 k-points): 8 s on 4 vCPUs (AMD EPYC).", "Together these used 3.1 vCPU-minutes."]}}], "notes_on_the_results": {"notes": ["Aligned by the mean electrostatic potential, HSE06's valence-band top lies 0.62 eV below r²SCAN's, and its conduction-band bottom 0.11 eV above r²SCAN's, whose gap is 2.77 eV with the supercell's settings. Unless it is said below, a deep level stays put while those edges move, so its depth changes by that edge's shift.", "The level (+3/+2) isn't settled: at a charge of +2, no state was found that holds its electron, but with a calculated band mass of 0.26 free-electron masses that would be bound too tightly for a hydrogen-like model. Whatever that state's energy, the charges +3 and +1 cross 3.28 eV above the valence-band top and 0.23 eV below the conduction-band bottom.", "At a charge of +3, it has 5 N at 1.88 to 2.16 Å. At a charge of +1, it has 3 N at 1.84 to 2.02 Å.", "By these energies the crystal can't form from N₂ at 1000 K and 1 bar (−1.03 eV for N), so, of the growths that its competing phases allow, the one that needs the least of that gas is taken, whether or not it is the best. These energies put the crystal 85 meV per atom above its competing phases of other formulas, so it is taken as level with them, which narrows the chemical potentials' range or fixes them. From its element at 0 K, whatever else that would form, it costs 3.06 eV less.", "No run was made at a negative charge, since the search stops where PBEsol shows no level of the defect's own for more electrons, so such a state isn't ruled out.", "These further numbers aren't settled. By r²SCAN's own states, at +3, +2 and +1, (+3/+2) lies 0.33 eV inside the conduction band.", "Whether a charge more negative than +2 is stable isn't known, since that turns on an energy that this method can't give.", "These numbers aren't settled, and are only for information. With the Fermi level at the valence-band top, the formation energy came out at 3.64 eV or less at a charge of +2, 6.94 eV at +1 and 10.40 eV at 0. A bound isn't a run's energy, but that of the next charge with a weakly bound carrier added. Counted from the valence-band top, the runs put the level (+1/0) at 3.46 eV.", "No growth is in equilibrium with so unstable a crystal. Its own atoms' chemical potentials are on average 0.08 eV higher than those that are used, and one element's may be several times that, which would shift the formation energies, but not the levels.", "The size correction reaches 2.6 eV, so the energy at a charge of +3 is less sure. Only its likeliest places were calculated, so a lower one may have been missed. Only the nearest neighbours are listed, so longer bonds may be left out. HSE06 often makes so wide a gap too narrow, by a few tenths of an eV or, in the widest, by over 2 eV, so levels may lie further from one edge or both than is given, and one just inside the true gap may be missed. The edges' error also passes into the formation energies of charged states, and of those with a shallow or localised carrier."]}, "run_times": {"this_property": ["Our DFT code, r²SCAN single point (8 atoms, 96 k-points): 5 s on 4 vCPUs (AMD EPYC).", "Our DFT code, HSE06 single point with band energies (8 atoms, 108 k-points, bands at 1 k-point): 18 s on 16 vCPUs (AMD EPYC).", "Our DFT code, r²SCAN single point with band energies (8 atoms, 225 k-points, bands at 4 k-points): 6 s on 4 vCPUs (AMD EPYC).", "Our DFT code, r²SCAN DFPT Γ-point phonons, permittivity and Born charges with their ground state (8 atoms, 160 k-points, further k-points of its own for the field's response): 17 s on 16 vCPUs (AMD EPYC).", "pydefect, finite-size charge corrections, 9 runs: 2 s each on 4 vCPUs (Intel Xeon), summing to 18 s.", "Its runs, timed or not, include those on the perfect crystal, and any on an element, but not those behind its hull of competing phases."]}}